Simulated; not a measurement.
{"formula": "KYW2O8", "space_group": "C2/c", "property": "surface energy and band edges", "of": {"face": "(0 0 1)", "termination": "O, with O at 0.16 Å and O at 0.55 Å beneath it as cut"}, "method": {"name": "r²SCAN on a slab, with HSE06 for the band edges that are marked so", "program": "dft", "known_error": "In our tests on ten faces, ionisation energies were on average 0.4 eV off in HSE06 and 0.8 in r²SCAN, and up to 1.1 and 1.7 too low (MgO), and seven faces' affinities 0.3 and 0.4 eV off on average, and up to 0.9 and 1.2; the surface energy is untested."}, "notes": ["The band edges are the crystal's own, and leave out the face's states in the gap.", "The cut breaks 10.9 K–O (2.81 to 3.02 Å), 7.2 W–O (1.96 to 2.31 Å) and 3.6 Y–O (2.33 Å) bonds per nm², for the two new faces together.", "The slab is bare and stoichiometric. A learned potential (PET-OMat) chose its cut and starting positions, from which r²SCAN relaxed it, with its middle held. A reconstruction may have been missed.", "The values leave out spin–orbit coupling.", "The remaining notes are on the crystal's structure and ground state.", "In a wide-gap oxide of Ti, V, Nb, Ta, Mo or W, the gap in r²SCAN is typically 0 to 15% below the measured edge of absorption, by our tests."], "caution": "Some of these results are doubtful; see the notes after them.", "structure": {"cell": {"a": 10.662, "b": 10.365, "c": 7.551, "beta": 130.82}, "sites": [["K", "4e", 0, 0.2009, 0.25], ["Y", "4e", 0, 0.7722, 0.25], ["W", "8f", 0.1966, 0.5007, 0.736], ["O", "8f", 0.0236, 0.3919, 0.9707], ["O", "8f", 0.126, 0.0812, 0.6881], ["O", "8f", 0.1912, 0.4245, 0.4435], ["O", "8f", 0.2253, 0.1573, 0.126]], "relaxed_in": "r²SCAN", "starting_structure": "a calculated one from the Materials Project", "slab": {"atoms": 72, "thickness_A": 17.1, "surface_cell": {"a": 7.43, "b": 7.43, "gamma": 91.6}}}, "values": {"surface_energy_J_per_m2": 0.73, "ionisation_energy_eV": 7.81, "electron_affinity_eV": 3.7, "ionisation_energy_hse06_eV": 8.59, "electron_affinity_hse06_eV": 3.42, "gap_at_face_eV": 3.68, "filled_surface_states_above_valence_top_eV": 0.44, "tensile_surface_stress_averaged_over_directions_N_per_m": 1.5, "outer_atoms_move_out_from_slab_middle_A": {"O": 0.29}}, "ground_state": {"method": "r²SCAN", "program": "dft", "energy_above_hull_meV_per_atom": 0, "magnetic_order": "none"}, "notes_on_the_results": {"notes": ["Relaxing moves O atoms by up to 1.3 Å, so the values are of a face that has rearranged, and may no longer end as it was cut.", "The surface stress isn't converged with thickness: a thinner slab gives 1.1 N/m.", "The remaining notes are on the crystal's structure and ground state.", "Learned potentials relaxed some other structures of this formula and put them higher, and DFT didn't calculate them, so one may still be lower."]}, "run_times": {"this_property": ["The learned potential PET-OMat, first guess at the structure, which DFT may not use (24 atoms): 10 s on 4 vCPUs (AMD EPYC).", "The learned potential PET-OMat, screening and relaxations of candidate slabs, 3 runs (at most 128 atoms): from 3.4 min (1 face) to 15 min (12 faces) on 16 vCPUs (AMD EPYC), summing to 23 min.", "r²SCAN relaxation in a fixed cell, 8 runs (cell with vacuum): from 33 s (72 atoms, 6 k-points, 8 steps) to 2.2 min (120 atoms, 6 k-points, 7 steps) on 16 vCPUs, summing to 9.8 min.", "r²SCAN single point, 12 runs (cell with vacuum): from 11 s (48 atoms, 4 k-points) to 85 s (120 atoms, 6 k-points) on 16 vCPUs (Intel Xeon), summing to 6.9 min.", "r²SCAN single point, 3 runs (24 atoms): from 10 s (45 k-points) to 61 s (42 k-points) on 4 vCPUs (Intel Xeon), summing to 89 s.", "r²SCAN single point with band energies, 4 runs (cell with vacuum): from 56 s (72 atoms, 9 k-points, bands at 20 k-points) to 5.5 min (120 atoms, 6 k-points, bands at 17 k-points) on 16 vCPUs (Intel Xeon), summing to 12 min.", "r²SCAN single point with band energies, 2 runs (24 atoms, bands at 1 k-point): 23 s (16 k-points) and 27 s (3×3×3 k-mesh) on 4 vCPUs (Intel Xeon).", "HSE06 single point with band energies (24 atoms, 16 k-points, bands at 1 k-point): 29 s on 16 vCPUs (Intel Xeon).", "HSE06 single point, 4 runs (4 k-points, cell with vacuum): from 43 s (48 atoms) to 4.7 min (72 atoms) on 16 vCPUs (Intel Xeon), summing to 9.7 min.", "Together these used 17 vCPU-hours.", "These runs were for 4 cuts of its faces together."]}}